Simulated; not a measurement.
{"formula": "Mn2ZnAs2", "space_group": "P2/c", "property": "relaxed structure and ground state", "method": {"name": "r²SCAN+D4", "program": "dft", "in_general": "The crystal is relaxed with density functional theory in a plane-wave PAW code, using r²SCAN+D4, with spin. That is r²SCAN, a meta-GGA functional, with the D4 correction for dispersion forces. DFT starts from a learned potential's guess (PET-MAD or PET-OMat) where that lies near the starting structure, and from the starting structure too where the guess goes far. A few collinear magnetic orders are tried wherever a moment survives, and the relaxation keeps the starting symmetry unless such an order lowers it. All this is at 0 K, for perfectly ordered crystals, without zero-point energy, spin–orbit coupling or a Hubbard U. D4 adds an attraction between pairs of atoms, whose strength goes by their elements, their numbers of neighbours and their estimated charges, and a term for triples. For many elements the pairs' strength can change abruptly with the number of neighbours, which put steps of up to 40 meV per atom in the energies of their measured crystals as we scaled the cells. Such steps turned up with Be, Na, Mg, K, Ca, Cr, Mn, Fe, Co, Ni, Rb, Sr, Tc, Ru, Pd, In, Sn, Cs, Ba, Eu, Re, Os, Tl and Pb, though seldom with some of them. Smaller ones, of up to about 7 meV per atom, also turned up with some of the other elements, most often Mo and W.", "caveats": ["In our tests, without D4, r²SCAN made most magnetic metals' net moments too large, a few by over half. A weak moment can be several times too large, and even a large one may not be real.", "This follows a structure of 1991, with all the Zn in octahedra. The real crystal may have Zn and Mn mixed."]}, "notes": ["In our tests, without D4, r²SCAN made most magnetic metals' net moments too large, a few by over half. A weak moment can be several times too large, and even a large one may not be real.", "The dispersion term of r²SCAN+D4 can change abruptly with an atom's number of neighbours. As we scaled measured crystals' cells, this put steps of up to 36 meV per atom in the energies of some with Mn. We didn't check this crystal or its elements' references for such a step. One could make its cell and energy wrong."], "values": {"volume_Å3_per_atom": 19.48, "density_g_per_cm3": 5.54, "formation_energy_eV_per_atom": -0.316, "band_gap_eV": 0.0, "magnetic_order": "antiferromagnetic", "net_spin_moment_μB_per_formula_unit": 0.0, "largest_atomic_spin_moment_μB": 3.97}, "structure": {"cell": {"a": 6.55, "b": 4.467, "c": 6.754, "beta": 99.69}, "sites": [["Mn", "4g", 0.3719, 0.2478, 0.4154], ["Zn", "2e", 0, 0, 0.25], ["As", "4g", 0.2391, 0.2557, 0.0302]], "relaxed_in": "r²SCAN+D4", "starting_structure": "a calculated one from the Materials Project", "before_relaxation": {"space_group": "P-3m1", "cell": {"a": 3.958, "c": 6.418}, "sites": [["Mn", "2d", "1/3", "2/3", 0.3775], ["Zn", "1a", 0, 0, 0], ["As", "2d", "1/3", "2/3", 0.7563]]}}, "notes_on_the_results": {"notes": ["Relaxed Mn₂ZnAs₂: space group P2/c, 10 atoms in the primitive cell, 19.48 Å³ per atom, 5.54 g/cm³", "The crystal began in space group P-3m1 with 5 atoms in the primitive cell, and lost some of that symmetry.", "Neighbours: Mn has 4 As at 2.51 to 2.60 Å, 1 Zn at 2.74 Å and 3 Mn (1 at 2.89, 1 at 2.92 and 1 at 3.01 Å) [MnAs₄ tetrahedron, angles 103 to 121°]. Zn has 4 As (2 at 2.52 and 2 at 2.60 Å) and 2 Mn at 2.74 Å [ZnAs₄, with angles of 97, 106, 126 and 128°]. As has 4 Mn at 2.51 to 2.60 Å and 2 Zn at 2.52 and 2.60 Å. The shortest Zn–Zn distance is 3.38 Å.", "Formation energy: −0.316 eV per atom, from antiferromagnetic δ-Mn (space group Im-3m, not its usual form), hcp Zn (space group P6_3/mmc) and grey As (space group R-3m).", "Magnetism: antiferromagnetic, with no net moment. Spins are opposed in all of the Mn–Mn pairs at 2.89 Å and in all at 2.92 Å. The spins form alternating (100) layers, 1.6 to 4.8 Å apart. The moments within atomic spheres, whose radii are about 0.4 of each atom's shortest bond and so grow with it, are Mn ±3.97 μB.", "This is the lowest state found from ten collinear starts. On the structure to which parallel spins first relaxed, rougher runs with fewer k-points give the states these energies in meV per Mn, by the share of Mn–Mn pairs that are opposed: 2/3 at 2.87 Å, 1/3 at 4.94 Å and 1/3 at 5.50 Å, −274; 2/3 at 2.87 Å, none at 4.94 Å and 1/3 at 5.50 Å, −268; 2/3 at 2.87 Å, 1/3 at 4.94 Å and 2/3 at 5.50 Å, −266; 2/3 at 2.87 Å, none at 4.94 Å and 2/3 at 5.50 Å, −251; this order (all at 2.87 Å, all at 4.94 Å and all at 5.50 Å), −236; parallel, 0. With each relaxed and with the full k-points, this state lies 321 meV per Mn below parallel spins. The order that is lowest in the list ends 3.4 meV per Mn above this one. The list leaves out further states, from −233 up.", "Parallel spins gain 151 meV per Mn by a distortion that changes the crystal's symmetry, to which an opposed order led, and the comparison allows for that.", "Band gap (r²SCAN+D4): none, or under 0.05 eV, as the valence and conduction bands touch or nearly do. The density of states at the Fermi level, averaged over about 0.1 eV, is 0.05 per eV per atom."]}, "run_times": {"this_calculation": ["The learned potential PET-OMat, first guess at the structure, which DFT may not use (5 atoms): 8 s on 4 vCPUs (AMD EPYC).", "r²SCAN+D4 single point, 8 runs (spin-polarised): from 5 s (5 atoms, 144 k-points) to 14 s (5 atoms, 576 k-points, light settings) on 4 vCPUs, summing to 75 s.", "r²SCAN+D4 single point, 14 runs (spin-polarised): from 5 s (10 atoms, 288 k-points, light settings) to 65 s (20 atoms, 256 k-points) on 16 vCPUs, summing to 5.9 min.", "r²SCAN+D4 relaxation, 10 runs (spin-polarised): from 5 s (5 atoms, 450 k-points, 2 steps) to 2.8 min (20 atoms, 105 k-points, 8 steps) on 16 vCPUs, summing to 5.6 min.", "r²SCAN+D4 single point with band energies, 3 runs (10 atoms, 480 k-points, spin-polarised): from 38 s (bands at 15 k-points) to 93 s (bands at 345 k-points) on 16 vCPUs, summing to 3.0 min.", "Together these used 4.0 vCPU-hours."]}}